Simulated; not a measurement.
{"title": "Selective deposition: H₂ [hydrogen] on what MoF₆ [molybdenum hexafluoride] leaves on AlN(0001), with NH₂ on three in four of the top Al atoms and NH₃ on the rest", "notation": "A star marks what is bound to the surface. Where an atom is called the face's, it may be the fragment's.", "series": [{"series": "Selective deposition: H₂ [hydrogen] on what MoF₆ [molybdenum hexafluoride] leaves on each surface", "what_changes": "the surface"}, {"series": "Selective deposition: H₂ [hydrogen] on what each precursor leaves on AlN(0001), with NH₂ on three in four of the top Al atoms and NH₃ on the rest", "what_changes": "the precursor"}, {"series": "Selective deposition: each co-reactant on what MoF₆ [molybdenum hexafluoride] leaves on AlN(0001), with NH₂ on three in four of the top Al atoms and NH₃ on the rest", "what_changes": "the co-reactant"}], "method": {"slab": "The slab was cut from the bulk crystal, with 4 bilayers, and H on three in four of the back's N atoms, which fills its bands. The lowest 2 bilayers and those H are held. The best arrangements from annealing with the learned potential PET-MAD-S were at most 0.01 eV lower in DFT. It carries the product of the fastest first reaction that was found, N–H* + MoF₆ → N–MoF₅* + HF. For this record DFT relaxed all but the 57 held atoms of the slab's 149 (Al₄₈MoN₆₀H₃₅F₅), in a periodic cell of 10.75 by 10.75 Å at 120° (1.00 nm²) that is 30 Å high.", "dft": "Plane-wave PAW DFT, with a cutoff of 570 eV (around which the plane waves fade out), the Γ point alone, Gaussian smearing of 0.01 eV and a dipole correction. Each gas is one molecule in a box, at the same cutoff. Structures were converged on r²SCAN+rVV10's own forces, to 0.03 eV/Å unless a doubt says otherwise, by our optimiser, in which a learned potential only chooses the next point. Each energy is then a single point with a search for lower electronic states, magnetic ones included. The values in HSE06-D3(BJ), optB88-vdW, rev-vdW-DF2 and ωB97M-V are such single points on r²SCAN+rVV10's structures, and not those methods' own minima or saddles.", "search_for_poses": "The bound state is the lowest unreacted one that the searches for reactions met, so only places near the reacting sites were tried.", "search_for_reactions": "The sorts of reaction were chosen by rule, from the molecule's groups and the face's sites. Each was searched with the potential PET-MAD (PET-MAD-S 1.6, learned from r²SCAN without spin), with D3(BJ) added, from many docked starts at a few sites of each kind, by climbing from half-made bonds and by driving them. A second search with a learned potential proposed further paths. DFT followed the likeliest paths of the likeliest sorts, going by their tops and by how firmly their products are held. A product is its own path's, and a lower one may lie at another site. A saddle has a negative curvature in DFT, and was followed down on both sides. No barrier was searched for between the gas, the bound state and a path's own start. A lower path, or another reaction altogether, may exist.", "warnings": "The optimiser's points go through the program's interface for dynamics, which can warn of a trajectory's energy whenever the search jumps to an unrelated structure. A real change of electronic state at a given structure shows against its single point, and is then listed as a doubt.", "states": "All of these are r²SCAN+rVV10's, unless a key names another method. An atom's number is its place in the cell, and a bonded neighbour is any atom within about 1.3 times the sum of the covalent radii, which at a saddle can be a mere contact. Energies count from the surface before the step, with any arriving gas far away. An imaginary wavenumber is from DFT's curvature along a direction that the optimiser's model gave, so its size is a lower limit. A slab's gap and edges are those of the whole thin slab at its k-points, surface states and underside included, so they aren't the material's own. Where a molecule has no bound empty level, its LUMO is a state of its box. The dipole is the whole cell's, and is positive where its positive end is on top. Lists of vibrations hold the other atoms still, and so can give a smaller imaginary one. Positions are those of the molecule and the atoms that hold it, with the vacuum along +z."}, "known_errors": ["This method's transition states missed our check against measurements: r²SCAN+rVV10 put 18 of 19, mostly of small molecules on silicon and metals, lower against the gas than experiments do, and was off by 0.38 eV on average (76% of their mean size, or 3.7 decades in a rate at 250 °C), and rev-vdW-DF2 by 0.30 eV (59%). A second check judged r²SCAN+rVV10's mean errors by pass marks that we fixed beforehand. Its measurements are mostly of small molecules, and its desorptions mostly of weakly bound ones, near 200 K. The 55 free-energy barriers to desorption from metals were 22% off, mostly too high, which passes, but is no better than guessing one value for all (rev-vdW-DF2 was 30% off, mostly too low, and misses). Without Au and Ag r²SCAN+rVV10's error is 32%, which would miss. The 31 on bare oxides and graphite were 18% off, which passes (rev-vdW-DF2 was 29% off, and misses). The 20 prefactors of desorption were 1.5 decades off, mostly too high, which only just passes, but is no better than guessing one value for all. The 16 free-energy barriers to a first reaction on metals were 26% off, mostly too low, which misses (rev-vdW-DF2 was 26% off, mostly too low, and misses). The 14 free-energy barriers to a layer's decomposition on metals were 51% off, mostly too high, which misses, and is no better than guessing one value for all (rev-vdW-DF2 was 50% off, and misses). The worst was four times too high, in a perfect layer that left its fragments no free site, and 3 more layers gave no value. The 10 chances that a precursor reacts at a collision were 4.2 decades off, too high in 8, which misses, and is no better than guessing one value for all (rev-vdW-DF2 was 4.0 decades off, too high in 8, and misses). About half of those references are our estimates from the dose that saturates a face, whereas the calculation is for its best site. The 12 chances that H₂ or CH₄ reacts at a collision with a metal were 1.6 decades off, too high in 12, which passes (rev-vdW-DF2 was 1.0 decades off, too high in 10, and passes). The 43 full layers' densities were 27% off, which misses. On metals the outcome was right for 42 of 43 molecules that react on heating, and 18 of 27 that leave whole, which misses. Another 5 of its slowest cases hadn't ended. No rate was checked for a precursor of Mo, Ru or Hf, on a native oxide, or for any precursor on a layer.", "In r²SCAN+rVV10, 39 bound states moved by 0.02 eV on average (1% of the binding), and by 0.2 eV at most. The tops of 34 fastest reactions moved by 0.11 eV (11% of the barrier): four were lower by 0.1 to 0.5 eV, and three were higher, the worst by 0.8 and 1.2 eV. Once a slower reaction's top fell by 0.5 eV, which made it the fastest. Both searches share their potentials and their rules for sites, so they can miss the same path.", "Outside the rates, energies are electronic ones, extrapolated to no smearing, with no zero-point, thermal or entropy terms and no spin–orbit coupling. They hold for this slab and coverage, and the slab's size wasn't varied for this case.", "The face is one ideal slab, without steps, defects or impurities other than any that its description names, and it carries one such molecule in each cell.", "These are calculated steps on ideal slabs, and no forecast of whether or where a film grows, even where the methods agree. A rule that we built on such steps called 22 of 50 published cases of selective deposition rightly (44%), where always saying “no selectivity” gets 25."], "doubts": ["The fragment is taken as given. By r²SCAN+rVV10 at 250 °C and 10 Pa it forms at 10^-0.3 s⁻¹ for each site. That first reaction has doubts of its own.", "Some of these results are doubtful; see the notes after them."], "binding": {"reference": "The binding counts from another form of the surface, 0.07 eV below the prepared one in r²SCAN+rVV10, which was met in this search, so that the surface's own rearrangement isn't taken for binding. “The surface alone” below is that form, whose levels and dipole can differ from the prepared one's.", "value": {"quantity": "adsorption energy, which is negative where it binds. With its sign turned it's the barrier to desorption, if none lies in the way of adsorption", "eV": {"r²SCAN+rVV10": -0.09, "HSE06-D3(BJ)": -0.11, "optB88-vdW": -0.11, "rev-vdW-DF2": -0.09, "ωB97M-V": -0.11}, "agreement": "The slab's 5 methods with dispersion agree on the sign, and span 0.02 eV, about a value near zero."}, "held_by": "no bond or hydrogen bond, going by distances", "shortest_distances_Å": {"its H to the face's F": 2.53}, "states": {"the surface alone": {"bonded_neighbours_Å": {"H120": "N119 1.01", "F146": "Mo144 1.91"}, "bader_charges_e": {"H120": 0.41, "F146": -0.67}, "gap_eV": {"r²SCAN+rVV10": 1.96, "HSE06-D3(BJ)": 3.0}, "band_edges_from_the_vacuum_eV": {"r²SCAN+rVV10": {"highest_filled": -7.35, "lowest_empty": -5.39}, "HSE06-D3(BJ)": {"highest_filled": -8.09, "lowest_empty": -5.09}}, "dipole_e_Å": -2.27}, "the free molecule": {"bonded_neighbours_Å": {"H150": "H151 0.74"}, "bader_charges_e": {"H150": 0.0}, "homo_lumo_gap_eV": {"r²SCAN+rVV10": 10.91, "HSE06-D3(BJ)": 11.49}}, "the bound molecule": {"bonded_neighbours_Å": {"H120": "N119 1.01", "F146": "Mo144 1.91", "H150": "H151 0.75"}, "bader_charges_e": {"H120": 0.41, "F146": -0.67, "H150": 0.03, "sum over the atoms from the gas": 0.01}, "gap_eV": {"r²SCAN+rVV10": 1.93, "HSE06-D3(BJ)": 3.01}, "dipole_e_Å": -2.24}}, "vibrations": {"method": "r²SCAN+rVV10, harmonic, with imaginary wavenumbers written as negative", "moving_atoms": "H2", "zero_point_energy_less_the_reactants_eV": 0.06, "wavenumbers_per_cm": [4366, 373, 300, 178, 162, 84]}, "positions_Å": "N119 7.33 -3.14 16.91; H120 6.61 -3.62 17.45; Mo144 7.16 -0.07 18.93; F146 6.17 -1.69 19.13; H150 6.31 -4.13 19.79; H151 6.21 -4.85 19.63"}, "reactions": [{"sort": "transfer of its hydrogen to the fragment's F", "equation": "MoF₅* + H₂ → MoHF₄* + HF", "reacting_bonds": {"where_the_path's_search_began": "at the grafted Mo, with the proton brought to an NH₂ bonded to one Al", "bonds_to_form": ["Mo144–H150"], "bonds_to_break": ["H150–H151", "Mo144–F148"], "pairs_that_the_search_drew_together": ["H151–F148", "H151–N141"]}, "outcome": "Two saddles were found on the path.", "doubts": ["Some of these results are doubtful; see the notes after them."], "reference": "Its energies count from another form of the surface, 0.07 eV below the prepared one in r²SCAN+rVV10.", "values": [{"quantity": "barrier, from the bound molecule to the highest saddle", "eV": {"r²SCAN+rVV10": 1.23, "HSE06-D3(BJ)": 1.38, "optB88-vdW": 1.36, "rev-vdW-DF2": 1.28, "ωB97M-V": 1.54}, "agreement": "The slab's 5 methods with dispersion span 0.31 eV, or 25% of r²SCAN+rVV10's value."}, {"quantity": "energy of the highest saddle, from the reactants apart", "eV": {"r²SCAN+rVV10": 1.14, "HSE06-D3(BJ)": 1.27, "optB88-vdW": 1.25, "rev-vdW-DF2": 1.2, "ωB97M-V": 1.44}, "agreement": "The slab's 5 methods with dispersion agree on the sign, and span 0.30 eV, or 26% of r²SCAN+rVV10's value."}, {"quantity": "reaction energy with all the products on the surface, from the reactants apart", "eV": {"r²SCAN+rVV10": 0.77, "HSE06-D3(BJ)": 0.51, "optB88-vdW": 0.87, "rev-vdW-DF2": 0.79, "ωB97M-V": 0.74}, "agreement": "The slab's 5 methods with dispersion agree on the sign, and span 0.36 eV, or 47% of r²SCAN+rVV10's value."}, {"quantity": "reaction energy with the by-product in the gas, from the reactants apart", "eV": {"r²SCAN+rVV10": 1.06, "HSE06-D3(BJ)": 0.66, "optB88-vdW": 1.11, "rev-vdW-DF2": 1.02, "ωB97M-V": 0.76}, "agreement": "The slab's 5 methods with dispersion agree on the sign, and span 0.45 eV, or 42% of r²SCAN+rVV10's value."}, {"quantity": "desorption energy of the by-product, which includes the surface's relaxation afterwards, with no barrier searched for", "eV": {"r²SCAN+rVV10": 0.28, "HSE06-D3(BJ)": 0.14, "optB88-vdW": 0.24, "rev-vdW-DF2": 0.23, "ωB97M-V": 0.01}, "agreement": "The slab's 5 methods with dispersion agree on the sign, and span 0.27 eV, or 96% of r²SCAN+rVV10's value."}], "notes": ["The search met a form of the surface 0.07 eV below the one that it began from, and energies count from the lower. A state that doesn't share that form may be too high by about as much.", "Where two minima follow each other on the path, the saddle between them wasn't located. They can differ in conformation or in bonding."], "states": [{"state": "the path's start", "is": "a minimum", "energy_eV": -0.01, "lengths_Å": {"Mo144–H150": 4.57, "H150–H151": 0.74, "Mo144–F148": 1.9, "H151–F148": 2.96, "H151–N141": 3.14}}, {"state": "saddle 1", "is": "a saddle", "energy_eV": 1.14, "lengths_Å": {"Mo144–H150": 1.91, "H150–H151": 0.89, "Mo144–F148": 2.0, "H151–F148": 2.79, "H151–N141": 1.46}, "angles_deg": {"H151–H150–Mo144": 112, "F148–Mo144–H150": 65}, "imaginary_wavenumber_per_cm": 567, "bonded_neighbours_Å": {"N141": "H143 1.02, H142 1.02, Al96 1.88", "Mo144": "N133 1.79, F145 1.90, F147 1.92, F146 1.94, F149 1.95, F148 2.00, H150 1.91", "F148": "Mo144 2.00", "H150": "H151 0.89, Mo144 1.91", "H151": "H150 0.89"}, "bader_charges_e": {"N141": -1.47, "Mo144": 2.85, "F148": -0.7, "H150": -0.27, "H151": 0.3}, "gap_eV": {"r²SCAN+rVV10": 2.44, "HSE06-D3(BJ)": 2.99}, "dipole_e_Å": -2.48}, {"state": "intermediate 1", "is": "a minimum", "energy_eV": 0.75, "lengths_Å": {"Mo144–H150": 1.71, "H150–H151": 1.54, "Mo144–F148": 2.04, "H151–F148": 3.34, "H151–N141": 1.04}}, {"state": "intermediate 2", "is": "a minimum", "energy_eV": 0.37, "lengths_Å": {"Mo144–H150": 1.67, "H150–H151": 2.13, "Mo144–F148": 2.14, "H151–F148": 1.55, "H151–N141": 1.05}}, {"state": "saddle 2", "is": "a saddle", "energy_eV": 0.8, "lengths_Å": {"Mo144–H150": 1.67, "H150–H151": 2.35, "Mo144–F148": 3.47, "H151–F148": 1.44, "H151–N141": 1.08}, "angles_deg": {"H151–H150–Mo144": 112, "F148–Mo144–H150": 55}, "imaginary_wavenumber_per_cm": 141, "bonded_neighbours_Å": {"N141": "H143 1.02, H142 1.03, H151 1.08, Al96 1.90", "Mo144": "H150 1.67, N133 1.76, F145 1.88, F147 1.91, F146 1.97, F149 1.98", "F148": "none", "H150": "Mo144 1.67", "H151": "N141 1.08"}, "bader_charges_e": {"N141": -1.48, "Mo144": 2.63, "F148": -0.78, "H150": -0.24, "H151": 0.55}, "gap_eV": {"r²SCAN+rVV10": 2.28, "HSE06-D3(BJ)": 2.82}, "dipole_e_Å": -2.35}, {"state": "the path's end", "is": "a minimum", "energy_eV": 0.77, "lengths_Å": {"Mo144–H150": 1.68, "H150–H151": 2.43, "Mo144–F148": 3.64, "H151–F148": 1.46, "H151–N141": 1.08}, "bonded_neighbours_Å": {"N141": "H143 1.02, H142 1.03, H151 1.08, Al96 1.91", "Mo144": "H150 1.68, N133 1.76, F145 1.88, F147 1.92, F149 1.97, F146 1.97", "F148": "none", "H150": "Mo144 1.68", "H151": "N141 1.08"}, "bader_charges_e": {"N141": -1.47, "Mo144": 2.63, "F148": -0.78, "H150": -0.25, "H151": 0.55}, "gap_eV": {"r²SCAN+rVV10": 2.18, "HSE06-D3(BJ)": 2.72}, "dipole_e_Å": -2.32}, {"state": "the surface after the step", "is": "a minimum", "lengths_Å": {"Mo144–H150": 1.67}, "bonded_neighbours_Å": {"N141": "H142 1.01, H143 1.02, Al96 1.82", "Mo144": "H150 1.67, N133 1.72, F145 1.92, F147 1.93, F149 1.97, F146 1.98", "H150": "Mo144 1.67"}, "bader_charges_e": {"N141": -1.55, "Mo144": 2.57, "H150": -0.24}, "gap_eV": {"r²SCAN+rVV10": 2.52, "HSE06-D3(BJ)": 3.08}, "band_edges_from_the_vacuum_eV": {"r²SCAN+rVV10": {"highest_filled": -6.8, "lowest_empty": -4.28}, "HSE06-D3(BJ)": {"highest_filled": -7.5, "lowest_empty": -4.42}}, "dipole_e_Å": -1.93}, {"state": "the leaving gas", "is": "a molecule of HF", "lengths_Å": {"H151–F148": 0.92}, "bonded_neighbours_Å": {"F148": "H151 0.92", "H151": "F148 0.92"}, "bader_charges_e": {"F148": -0.72, "H151": 0.72}, "homo_lumo_gap_eV": {"r²SCAN+rVV10": 9.74, "HSE06-D3(BJ)": 10.74}}], "vibrations_at_its_top": {"method": "r²SCAN+rVV10, harmonic, with imaginary wavenumbers written as negative", "moving_atoms": "H6F2N", "zero_point_energy_less_the_reactants_eV": 0.16, "wavenumbers_per_cm": [3491, 3339, 3164, 3029, 2310, 1616, 1512, 1309, 1291, 1269, 1124, 1042, 1000, 938, 791, 780, 616, 518, 492, 427, 333, 329, 295, 283, 271, 239, -540]}, "positions_Å": {"saddle 1": "Al96 9.85 1.56 15.07; N133 7.28 -0.09 17.06; N141 9.82 1.64 16.95; H142 10.62 2.18 17.27; H143 9.01 2.16 17.28; Mo144 7.38 -0.13 18.85; F145 7.91 -0.13 20.68; F146 6.17 -1.62 19.11; F147 5.68 0.70 19.20; F148 8.50 -1.78 18.87; F149 7.80 1.77 19.01; H150 9.26 0.17 18.69; H151 9.47 0.68 17.99", "the surface after the step": "Al96 9.87 1.55 15.06; N133 7.16 0.05 17.01; N141 9.98 1.38 16.87; H142 10.66 1.95 17.35; H143 9.14 1.40 17.44; Mo144 7.17 0.17 18.73; F145 8.84 0.07 19.66; F146 7.55 -1.76 18.97; F147 5.41 -0.43 19.23; F149 6.13 1.79 19.15; H150 8.05 1.58 18.55"}, "notes_on_the_results": {"doubts": ["At its path's end the HF has given its proton to another atom, so its desorption energy includes its forming again.", "Another proposed path, which might be lower, came to nothing in DFT. The path has a hump, beyond which no minimum was found."]}}], "rates": {"about": "Rates are by transition-state theory, from each named method's energies on r²SCAN+rVV10's structures, with a value for each temperature. The spread is the range of the methods' logarithms. rev-vdW-DF2 and optB88-vdW are close kin, so their agreement shows little. Gases are ideal, with their translation, rigid rotation, symmetry number and spin. Calculated vibrations are r²SCAN+rVV10's harmonic ones, of the whole molecule and of the surface's light atoms that it engages. A small imaginary one counts as real, and any under 50 cm⁻¹ is raised to that. Every site is taken to cover 0.2 nm², to match the calculated one, to ignore its neighbours and to trap each molecule that strikes it while it's empty. Desorption follows from that by detailed balance. “At once” marks a constant over kT/h, about 10¹³ s⁻¹, where this theory fails and no spread is given. A reaction's rate is how fast an unreacted site is converted for good, if that were its only reaction. A product can fall back until its by-product leaves, or until a further step uses it up, which is assumed to take a second. Only the time that a site spends unreacted is counted, so a rate can exceed that step's. The rate includes the wait for a molecule, so it can't exceed the collisions, and methods that all reach that limit may still differ on the barrier. Tunnelling, other conformers and a weakly bound molecule's free gliding are left out, so the spread isn't the whole error. These are single steps on an ideal face, and not rates of growth.", "celsius": [150, 250, 350, 450], "gas_pressure_Pa": 10, "log10_collisions_with_a_site_per_second": [5.3, 5.2, 5.2, 5.1], "the_whole_molecule": {"vibrations": "calculated", "entropy_of_adsorption_J_per_mol_K_at_250_C_and_1_bar": -78, "desorption": {"log10_rate_constant_per_second": {"r²SCAN+rVV10": ["at once", "at once", 13.1, 13.1], "rev-vdW-DF2": ["at once", "at once", "at once", 13.1], "optB88-vdW": [12.8, 12.9, 12.9, 12.9], "HSE06-D3(BJ)": [12.9, 13.0, 13.0, 12.9], "ωB97M-V": [12.9, 13.0, 13.0, 13.0], "spread": [null, null, null, 0.2]}}, "log10_share_of_sites_taken_if_it_did_not_react": {"r²SCAN+rVV10": [-7.8, -7.9, -7.9, -7.9], "rev-vdW-DF2": [-7.9, -7.9, -7.9, -7.9], "optB88-vdW": [-7.6, -7.7, -7.7, -7.8], "HSE06-D3(BJ)": [-7.6, -7.7, -7.8, -7.8], "ωB97M-V": [-7.7, -7.8, -7.8, -7.8], "spread": [0.3, 0.2, 0.2, 0.1]}}, "reactions": [{"equation": "MoF₅* + H₂ → MoHF₄* + HF", "vibrations": "calculated", "over_its_transition_state_from_the_bound_molecule": {"log10_prefactor_per_second_at_250_C": 9.6, "arrhenius_activation_energy_eV_at_250_C": {"r²SCAN+rVV10": 1.22, "rev-vdW-DF2": 1.27, "optB88-vdW": 1.35, "HSE06-D3(BJ)": 1.36, "ωB97M-V": 1.53}, "log10_rate_constant_per_second": {"r²SCAN+rVV10": [-4.9, -2.1, -0.2, 1.1], "rev-vdW-DF2": [-5.5, -2.6, -0.6, 0.7], "optB88-vdW": [-6.4, -3.3, -1.3, 0.2], "HSE06-D3(BJ)": [-6.6, -3.5, -1.4, 0.1], "ωB97M-V": [-8.6, -5.1, -2.7, -1.1], "spread": [3.7, 3.0, 2.5, 2.2]}}, "log10_reverse_rate_constant_per_second": {"r²SCAN+rVV10": [9.2, 9.9, 10.4, 10.8], "rev-vdW-DF2": [8.8, 9.6, 10.1, 10.5], "optB88-vdW": [9.2, 9.9, 10.3, 10.7], "HSE06-D3(BJ)": [4.6, 6.2, 7.2, 8.0], "ωB97M-V": [5.4, 6.8, 7.8, 8.5], "spread": [4.6, 3.7, 3.2, 2.8]}, "desorption_of_its_by_product": "at once", "log10_chance_that_a_colliding_molecule_reacts_before_it_leaves": {"r²SCAN+rVV10": [-18.0, -15.2, -13.3, -11.9], "rev-vdW-DF2": [-18.6, -15.7, -13.8, -12.3], "optB88-vdW": [-19.3, -16.2, -14.2, -12.7], "HSE06-D3(BJ)": [-19.5, -16.5, -14.4, -12.9], "ωB97M-V": [-21.5, -18.0, -15.7, -14.0], "spread": [3.5, 2.8, 2.4, 2.1]}, "log10_rate_per_site_per_second": {"r²SCAN+rVV10": [-12.7, -10.0, -8.1, -6.8], "rev-vdW-DF2": [-13.4, -10.5, -8.6, -7.2], "optB88-vdW": [-14.0, -11.0, -9.0, -7.6], "HSE06-D3(BJ)": [-14.3, -11.2, -9.2, -7.7], "ωB97M-V": [-16.2, -12.8, -10.5, -8.9], "spread": [3.5, 2.8, 2.4, 2.1]}}]}, "notes_on_the_results": {"doubts": ["The slab is undoped, so the field of the crystal's spontaneous polarisation isn't screened by carriers. Its lowest empty level lies at its back, which narrows its gap and can take an adsorbate's electron."]}, "run_times": ["r²SCAN+rVV10 relaxation, with the learned potential PET-MAD choosing the steps, 6 runs (149 to 151 atoms): 49 to 94 s each on 16 vCPUs (AMD EPYC, Intel Xeon).", "r²SCAN+rVV10 single point, with a search for lower electronic states, 12 runs (149 to 151 atoms): 87 to 267 s each on 16 vCPUs (AMD EPYC, Intel Xeon).", "r²SCAN+rVV10 relaxation of a molecule in the DFT code, with the learned potential PET-MAD choosing the steps, 2 runs (2 atoms): 11 to 14 s each on 8 vCPUs (AMD EPYC).", "r²SCAN+rVV10 single point of a molecule in the DFT code, with a search for lower electronic states, 2 runs (2 atoms): 14 to 97 s each on 8 vCPUs (AMD EPYC, Intel Xeon).", "search for the step's paths with the learned potential PET-MAD and D3(BJ) (151 atoms): 4,044 s on 16 vCPUs (AMD EPYC).", "first guesses at the step's saddles with the learned potential PET-MAD and D3(BJ) (151 atoms): 750 s on 16 vCPUs (AMD EPYC).", "searches for saddles and their ends with a learned potential, and not DFT, 3 runs (151 atoms): 32 to 135 s each on one shared H100.", "turning groups about their bonds, with no energies: 2 s on 4 vCPUs (AMD EPYC).", "checks of the proposed structures with the learned potential PET-MAD and D3(BJ) (151 atoms): 304 s on 8 vCPUs (Intel Xeon).", "r²SCAN+rVV10 search for saddles and their ends in the DFT code, with the learned potential PET-MAD choosing the steps (151 atoms): 3,842 s on 32 vCPUs (Intel Xeon).", "anneals by molecular dynamics, and relaxations with a learned potential, and not DFT (149 atoms): 93 s on one shared H100.", "rev-vdW-DF2 single point of a molecule in the DFT code, with a search for lower electronic states, 2 runs (2 atoms): 11 to 263 s each on 8 vCPUs (AMD EPYC, Intel Xeon).", "optB88-vdW single point of a molecule in the DFT code, with a search for lower electronic states, 2 runs (2 atoms): 9 to 256 s each on 8 vCPUs (AMD EPYC, Intel Xeon).", "HSE06-D3(BJ) single point of a molecule in the DFT code, with a search for lower electronic states, 2 runs (2 atoms): 13 to 257 s each on 8 vCPUs (AMD EPYC, Intel Xeon).", "ωB97M-V single point of a molecule in the DFT code, with a search for lower electronic states, 2 runs (2 atoms): 33 to 315 s each on 8 vCPUs (AMD EPYC, Intel Xeon).", "rev-vdW-DF2 single point, with a search for lower electronic states (149 atoms): 44 s on 16 vCPUs (AMD EPYC).", "optB88-vdW single point, with a search for lower electronic states (149 atoms): 162 s on 16 vCPUs (Intel Xeon).", "HSE06-D3(BJ) single point, with a search for lower electronic states (149 atoms): 489 s on 16 vCPUs (Intel Xeon).", "ωB97M-V single point, with a search for lower electronic states (149 atoms): 635 s on 16 vCPUs (AMD EPYC).", "rev-vdW-DF2 single points on 5 structures in the DFT code, with a search for lower electronic states (151 atoms): 860 s on 16 vCPUs (AMD EPYC).", "optB88-vdW single points on 5 structures in the DFT code, with a search for lower electronic states (151 atoms): 916 s on 16 vCPUs (Intel Xeon).", "HSE06-D3(BJ) single points on 5 structures in the DFT code, with a search for lower electronic states (151 atoms): 2,326 s on 16 vCPUs (Intel Xeon).", "ωB97M-V single points on 5 structures in the DFT code, with a search for lower electronic states (151 atoms): 6,040 s on 16 vCPUs (Intel Xeon).", "r²SCAN+rVV10 force constants by finite differences in the DFT code, 9 runs (149 to 151 atoms): 96 to 782 s each on 16 vCPUs (AMD EPYC, Intel Xeon).", "r²SCAN+rVV10 force constants by finite differences in the DFT code, 2 runs (2 atoms): 23 to 37 s each on 8 vCPUs (AMD EPYC)."]}